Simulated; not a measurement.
{"formula": "TiPt2", "space_group": "Cmcm", "property": "relaxed structure and formation energy", "method": {"name": "r²SCAN", "program": "our DFT code", "known_error": "On alloys and other crystals with few anions or none in our tests, it missed measured formation enthalpies by 0.05 eV per atom and volumes by 1.5% on average. Its competing phases and elements may have used any of our builds. Put on one zero, their energies agreed within 0.13 meV per atom in nine of ten, but about one magnetic run in fifty ended in another state."}, "notes": ["A learned potential took the relaxation's first steps, and DFT finished it. No distortion of lower symmetry was looked for, except any that an order of spins or orbitals brings, so the crystal may be unstable against one.", "The values with spin–orbit coupling rest on a further run, with no atom moved. All the others leave it out. In our tests on six compounds, our DFT code and VASP differed by 0.01 eV per atom on average in the coupling's effect on the formation energy.", "The hull is built from a list of measured and predicted phases of these elements, in the same method. Most of those were relaxed by a learned potential and then loosely by DFT, which in a few left the potential's cell as it was.", "In our tests the cohesive energies of 22 transition metals missed by 0.4 eV per atom on average, and a compound carries its elements' errors in proportion.", "The states at the Fermi level are averaged over about 0.1 eV.", "The formation energy is relative to ω-Ti (lower in r²SCAN than its usual form) and fcc Pt."], "values": {"formation_energy_eV_per_atom": -0.927, "energy_above_hull_meV_per_atom": 60, "cohesive_energy_eV_per_atom": 6.28, "band_gap_eV": 0.0, "states_at_fermi_level_per_eV_per_atom": 0.82, "unenhanced_sommerfeld_coefficient_mJ_per_K2_per_mol_of_atoms": 1.93, "density_g_per_cm3": 15.72, "volume_Å3_per_atom": 15.43, "magnetic_order": "none", "formation_energy_with_spin_orbit_eV_per_atom": -0.905, "band_gap_with_spin_orbit_eV": 0.0, "states_at_fermi_level_with_spin_orbit_per_eV_per_atom": 0.85, "dimensions_of_bonding": 3, "is_polar": false, "nearest_neighbours_Å": {"Ti–Pt": 2.65}, "neighbours": {"Ti": "10 Pt at 2.65 to 2.87 Å and 2 Ti at 3.10 Å", "Pt": "5 Ti at 2.65 to 2.87 Å and 7 Pt at 2.74 to 2.94 Å [anticuboctahedron]"}, "lowest_mixture_of_other_formulas": [{"formula": "Ti3Pt5", "space_group": "Ibam", "share_of_atoms": 0.667, "formation_energy_eV_per_atom": -1.021, "structure_is_from": "the Materials Project"}, {"formula": "TiPt3", "space_group": "P6_3/mmc", "share_of_atoms": 0.333, "formation_energy_eV_per_atom": -0.919, "structure_is_from": "the Materials Project"}], "energy_above_that_mixture_meV_per_atom": 60}, "structure": {"cell": {"a": 8.462, "b": 4.766, "c": 4.591}, "sites": [["Ti", "4c", 0, 0.2179, 0.25], ["Pt", "8g", 0.1617, 0.6932, 0.25]], "relaxed_in": "r²SCAN", "before_relaxation": {"source": "a calculated one from the Alexandria database", "space_group": "Cmcm", "cell": {"a": 8.532, "b": 4.79, "c": 4.619}, "sites": [["Ti", "4c", 0, 0.2167, 0.25], ["Pt", "8g", 0.1614, 0.6938, 0.25]]}}, "notes_on_the_results": {"notes": ["Another structure of this formula, one built by analogy with a form of TiPd₂, in space group Immm, lies 16 meV per atom below the crystal. That structure has a formation energy of −0.944 eV per atom and 15.3 Å³ per atom, and is listed with 3 atoms in its primitive cell. On its own mesh of k-points, that structure's gap is zero in r²SCAN.", "No lower state came from starting with parallel or opposed spins."]}, "run_times": {"relaxation_and_ground_state": ["The learned potential PET-MAD, first guess at the structure, which DFT may not use (6 atoms): 12 s on 4 vCPUs (AMD EPYC).", "Our DFT code, r²SCAN single point, 15 runs: from 9 s (6 atoms, 360 k-points, light settings) to 46 s (12 atoms, 180 k-points, spin-polarised, light settings) on 4 vCPUs (Intel Xeon), summing to 5.9 min.", "Our DFT code, r²SCAN single point, 2 runs (12 atoms, 224 k-points, spin-polarised, light settings): 16 to 20 s each on 16 vCPUs (Intel Xeon).", "Our DFT code, r²SCAN relaxation (6 atoms, 448 k-points, 6 steps): 19 s on 4 vCPUs (Intel Xeon).", "Our DFT code, r²SCAN single point with band energies (6 atoms, 504 k-points, bands at 386 k-points): 11 s on 16 vCPUs (Intel Xeon).", "Our DFT code, r²SCAN single point with density of states (6 atoms, 216 k-points, 1,728-point k-mesh for the density of states): 26 s on 4 vCPUs (Intel Xeon).", "Our DFT code, r²SCAN+SOC single point with density of states (6 atoms, 216 k-points, 1,728-point k-mesh for the density of states): 30 s on 16 vCPUs (Intel Xeon).", "Together these used 48 vCPU-minutes."]}}